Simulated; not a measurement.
{"formula": "NbSi", "space_group": "P2_12_12_1", "property": "orbital make-up of the electronic states", "method": {"name": "r²SCAN, with Löwdin's projections of the states", "program": "our DFT code", "known_error": "In our tests on 61 crystals, our DFT code and VASP agreed within 0.05 eV on a centre and 1 point on a share nine times in ten, but another choice of orbitals often changes a share by 10 to 60% of itself, and typically moves a centre by 0.1 eV, or by 0.3 for an early metal's d and 0.7 for a metal's p."}, "notes": ["Our DFT code projects the states on free atoms' orbitals, made orthogonal by Löwdin's method, and our own script averages over energy, so counts and shares are approximate.", "A shell's centre is the mean energy of the middle 80% of its filled states, over all its element's atoms, and its marks are the means around their 10% and 90% points. Its count includes its share of the bonds, so a formally empty shell has one too.", "Energies are from the Fermi level, and states are counted down to −17 eV. A shell may have gaps between its marks, so its centre is a mean and needn't be a level. Weight in a distant band can pull a mark far out, and the centre too.", "Densities of states are of both spins, and are converged to about 5%, except beside narrow peaks and in dips. Those at the Fermi level are averaged over about 0.1 eV, so beside a steep edge they take in its tail.", "The rest of the states lies in shells that aren't named, such as most elements' outer s, or in no orbital, as between the atoms. Most metals' empty p shells aren't projected on, so their neighbours' counts and shares take in part of that weight."], "values": {"filled_shells": {"Nb 4d": {"electrons_per_atom": 4.4, "centre_eV": -2.41, "lower_mark_eV": -6.2, "upper_mark_eV": -0.5}, "Si 3p": {"electrons_per_atom": 2.7, "centre_eV": -3.73, "lower_mark_eV": -7.5, "upper_mark_eV": -1.3}}, "states_at_the_fermi_level_per_eV_per_atom": 0.36, "mean_states_per_eV_per_atom_in_ranges_from_the_fermi_level": {"−1.5 to 0 eV": 0.65, "−0.3 to 0 eV": 0.51, "0 to 0.3 eV": 0.31, "0 to 1.5 eV": 0.48}, "shares_at_the_fermi_level_percent": {"Nb 4d": 77, "Si 3p": 16, "the rest": 7}, "states_at_the_fermi_level_per_eV_per_atom_of_its_element": {"Nb 4d": 0.55, "Si 3p": 0.12}}, "structure": {"cell": {"a": 5.008, "b": 5.407, "c": 9.291}, "sites": [["Nb", "4a", 0.1188, 0.1146, 0.223], ["Nb", "4a", 0.1252, 0.3855, 0.551], ["Si", "4a", 0.112, 0.5076, 0.8159], ["Si", "4a", 0.1455, 0.887, 0.4709]], "relaxed_in": "r²SCAN", "starting_structure": "a calculated one from the Alexandria database"}, "ground_state": {"method": "r²SCAN", "program": "our DFT code", "energy_above_hull_meV_per_atom": 110, "magnetic_order": "none"}, "notes_on_the_results": {"notes": ["Within 1.5 eV of the Fermi level the density of states, per eV and atom and averaged over about 0.1 eV, is highest (0.90) at −1.05 eV. Within 1.5 eV of the Fermi level it is lowest (0.29) at +0.15 eV.", "The remaining notes are on the crystal's structure and ground state.", "Another structure of this formula, one from Alexandria in space group Cmcm, lies 68 meV per atom below the crystal."]}, "run_times": {"this_property": ["Our DFT code, r²SCAN single point with density of states (16 atoms, 196 k-points, 1,092-point k-mesh for the density of states): 47 s on 16 vCPUs (AMD EPYC)."]}}